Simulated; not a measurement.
{"formula": "Am2Ta2O7", "space_group": "Fd-3m", "property": "electric field gradients and quadrupole couplings", "method": {"name": "r²SCAN", "program": "dft", "known_error": "In our tests on 74 crystals, none a known magnet or with a U, 83 quadrupole couplings lay typically 10% from the measured ones, but small ones can be far off, and in four salts with nearly degenerate d orbitals Fe's Mössbauer splittings were mostly 1.6 to 3 times too large."}, "notes": ["The gradients are for atoms at rest. Vzz is the tensor's principal value of largest size. A coupling is the size of eQVzz/h, for the isotope's tabulated quadrupole moment Q (Stone, IAEA, INDC(NDS)-0833, 2021). A site's number counts its element's sites in the structure's order.", "Spin–orbit coupling is left out, which can move the gradients at and beside Am and Ta. In our tests it moved some heavy elements' by next to nothing, and Bi's in Bi₂Se₃ by over half.", "The gradients are those of the magnetic state, whose order, uneven filling of the orbitals or slight distortion can give a site a gradient or an asymmetry that the structure's symmetry forbids. Where it makes a site's atoms differ, the largest is given. An NQR line leaves out the hyperfine field of that order, which would split it.", "The remaining notes are on the crystal's structure and ground state.", "Nearly all the compounds of Am from which the hull is built are copies of like elements' compounds, so a missing competing phase is likelier than usual.", "A partly filled 5f shell has several states in r²SCAN, and a calculation can end in one that is up to 0.1 eV per atom above the lowest, with another gap and another ranking of the magnetic orders. In our tests against measurement, r²SCAN bound trivalent americium too weakly, by about 0.8 eV for each Am atom, and tetravalent by 0.4. So it can make americium divalent where it really isn't.", "The ground state's moments on americium are the spins alone, without the orbital moments that spin–orbit coupling brings. In trivalent americium, the usual kind, the orbital moment cancels the spin, so americium may really have no moment.", "r²SCAN puts the filled 5f levels of americium too high and the empty ones too low, which can close a gap, and then makes its magnetic order unreliable.", "Without a U, r²SCAN can turn an insulating oxide or halide with moments into a metal.", "r²SCAN can give a metal moments that are too large, or that the real one lacks, and can choose the wrong order."], "caution": "Some of these results are doubtful; see the notes after them.", "structure": {"origin_choice": 2, "cell": {"a": 10.625}, "sites": [["Am", "16c", 0, 0, 0], ["Ta", "16d", 0.5, 0.5, 0.5], ["O", "8a", 0.125, 0.125, 0.125], ["O", "48f", 0.4334, 0.125, 0.125]], "relaxed_in": "r²SCAN", "starting_structure": "a guess, made by putting other elements into another crystal's structure, with its cell estimated from like compounds, by learned potentials and a fit to DFT's volumes"}, "values": {"sites": {"Am": {"Vzz_1e21_V_per_m2": null}, "Ta": {"Vzz_1e21_V_per_m2": 8.69, "asymmetry": 0.0, "isotope": "181Ta", "quadrupole_coupling_size_MHz": 666, "highest_NQR_line_MHz": 143}, "O1": {"Vzz_1e21_V_per_m2": 0.0}, "O2": {"Vzz_1e21_V_per_m2": 0.74, "asymmetry": 0.72, "Vzz_axis": "along ⟨110⟩", "isotope": "17O", "quadrupole_coupling_size_MHz": 0.46, "highest_NQR_line_MHz": 0.128}}}, "ground_state": {"method": "r²SCAN", "program": "dft", "energy_above_hull_meV_per_atom": 26, "magnetic_order": "ferromagnetic"}, "notes_on_the_results": {"notes": ["In 10²¹ V/m², Vzz comes out as −72.7 (asymmetry 0.00) at Am. That isn't given as a value, since the f shell may be partly filled, and this calculation can't be relied on for which of its orbitals are filled.", "By Löwdin's projections, O2's p orbital along the axis of Vzz holds 1.63 electrons, and the two across it 1.66 each on average. These counts move charge from anions to cations, so they compare only between sites with like neighbours, and to about 0.03 electron. In our tests an imbalance of under 0.2 electron followed the gradient poorly.", "At Ta, a coarser mesh of k-points may change the gradient by up to a quarter, or by 0.04 × 10²¹ V/m² where it is small.", "The remaining notes are on the crystal's structure and ground state.", "The crystal lies 26 meV per atom above another structure of this formula, one built by analogy with a form of Eu₂Ta₂O₇, in space group Cmcm."]}, "run_times": {"this_property": ["r²SCAN single point with electric field gradients, 2 runs (22 atoms, spin-polarised): 21 s (7×7×7 k-mesh) and 44 s (9×9×9 k-mesh) on 16 vCPUs (Intel Xeon).", "r²SCAN single point (22 atoms, 8×8×8 k-mesh, spin-polarised): 39 s on 16 vCPUs (Intel Xeon).", "Together these used 28 vCPU-minutes."]}}